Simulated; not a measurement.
{"formula": "Pd4CuAgAu2", "space_group": "P4/mmm", "property": "Mössbauer parameters", "of": {"nucleus": "197Au"}, "method": {"name": "r²SCAN", "program": "dft", "known_error": "Those of linear gold(I) were 11 to 38% too small, and those of square-planar gold(III) up to 1.9 mm/s off, most of all where the measured one is near zero."}, "notes": ["Spin–orbit coupling is left out, which can move the gradients at and beside Au. In our tests it moved some heavy elements' by next to nothing, and Bi's in Bi₂Se₃ by over half."], "caution": "The crystal's structure or ground state is in some doubt; see the notes after the results.", "structure": {"cell": {"a": 3.968, "c": 7.847}, "sites": [["Pd", "4i", 0, 0.5, 0.2414], ["Cu", "1a", 0, 0, 0], ["Ag", "1d", 0.5, 0.5, 0.5], ["Au", "1b", 0, 0, 0.5], ["Au", "1c", 0.5, 0.5, 0]], "relaxed_in": "r²SCAN", "starting_structure": "a calculated one from the Alexandria database"}, "values": {"sites": {"Au1": {"isomer_shift_mm_per_s": null, "quadrupole_splitting_mm_per_s": -0.39, "Vzz_1e21_V_per_m2": -3.68, "asymmetry": 0, "Vzz_axis": "along c"}, "Au2": {"isomer_shift_mm_per_s": null, "quadrupole_splitting_mm_per_s": -0.65, "Vzz_1e21_V_per_m2": -6.11, "asymmetry": 0, "Vzz_axis": "along c"}}}, "ground_state": {"method": "r²SCAN", "program": "dft", "energy_above_hull_meV_per_atom": 21, "magnetic_order": "none"}, "notes_on_the_results": {"notes": ["The parameters are for atoms at rest. Velocities are for the γ ray of 77.3 keV. The splitting has the sign of eQVzz, for the ground level's tabulated quadrupole moment Q of +547 mb (Stone, IAEA, INDC(NDS)-0833, 2021). A site's number counts its element's sites in the structure's order.", "At Au1 the isomer shift comes out as +1.02 mm/s.", "At Au2 the isomer shift comes out as +1.45 mm/s.", "By Löwdin's projections in the DFT code, Au1's d orbitals hold 9.75 electrons, and dxy + dx²−y² − (dxz + dyz)/2 − dz² is 0.00, with z along the axis of Vzz; Au2's d orbitals hold 9.72 electrons, and dxy + dx²−y² − (dxz + dyz)/2 − dz² is 0.00, with z along the axis of Vzz. These counts move charge from anions to cations, so they compare only between sites with like neighbours, and to about 0.03 electron. A positive imbalance makes Vzz more positive, but uneven p orbitals, which aren't counted, often outweigh it.", "The isomer shift is against a source in Pt, from the density at the nucleus by a straight line that is fitted to the measured shifts of 12 sites. It misses those by nearly a fifth of their range, so the shift isn't given as a value.", "The remaining notes are on the crystal's structure and ground state.", "The crystal's relaxation moved far from the starting structure."]}, "run_times": {"this_property": ["r²SCAN single point with electric field gradients (8 atoms, 3,150 k-points): 62 s on 4 vCPUs (Intel Xeon).", "r²SCAN single point with electric field gradients on a coarser k-mesh as a check (8 atoms, 1,536 k-points): 42 s on 4 vCPUs (Intel Xeon).", "r²SCAN single point (8 atoms, 810 k-points): 34 s on 4 vCPUs (AMD EPYC).", "Together these used 9.2 vCPU-minutes."]}}